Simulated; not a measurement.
{"formula": "Mg5Rh6Sb", "space_group": "Immm", "property": "relaxed structure and formation energy", "method": {"name": "r²SCAN", "program": "dft", "known_error": "On alloys and other crystals with few anions or none in our tests, it missed measured formation enthalpies by 0.05 eV per atom and volumes by 1.5% on average. Its competing phases and elements may have used any of our builds. Put on one zero, their energies agreed within 0.13 meV per atom in nine of ten, but about one magnetic run in fifty ended in another state."}, "notes": ["A learned potential took the relaxation's first steps, and DFT finished it. No distortion of lower symmetry was looked for, except any that an order of spins or orbitals brings, so the crystal may be unstable against one.", "The values with spin–orbit coupling rest on a further run, with no atom moved. All the others leave it out.", "The hull is built from a list of measured and predicted phases of these elements, in the same method. Most of those were relaxed by a learned potential and then loosely by DFT, which in a few left the potential's cell as it was.", "In our tests the cohesive energies of 22 transition metals missed by 0.4 eV per atom on average, and a compound carries its elements' errors in proportion.", "The states at the Fermi level are averaged over about 0.1 eV.", "A label such as Mg1 counts that element's sites, in the structure's order.", "The formation energy is relative to hcp Mg, fcc Rh and rhombohedral Sb.", "Our list of phases has no other structure of this formula, so none was compared."], "structure": {"cell": {"a": 4.395, "b": 6.212, "c": 13.162}, "sites": [["Mg", "2a", 0, 0, 0], ["Mg", "4i", 0, 0, 0.3278], ["Mg", "4j", 0.5, 0, 0.1664], ["Rh", "4h", 0, 0.2444, 0.5], ["Rh", "8l", 0, 0.253, 0.1642], ["Sb", "2d", 0.5, 0, 0.5]], "relaxed_in": "r²SCAN", "before_relaxation": {"source": "a calculated one from the Alexandria database", "space_group": "Immm", "cell": {"a": 4.441, "b": 6.269, "c": 13.259}, "sites": [["Mg", "2a", 0, 0, 0], ["Mg", "4i", 0, 0, 0.3278], ["Mg", "4j", 0.5, 0, 0.1663], ["Rh", "4h", 0, 0.2442, 0.5], ["Rh", "8l", 0, 0.2531, 0.1643], ["Sb", "2d", 0.5, 0, 0.5]]}}, "values": {"formation_energy_eV_per_atom": -0.602, "energy_above_hull_meV_per_atom": 0, "cohesive_energy_eV_per_atom": 4.25, "band_gap_eV": 0.0, "states_at_fermi_level_per_eV_per_atom": 0.3, "unenhanced_sommerfeld_coefficient_mJ_per_K2_per_mol_of_atoms": 0.72, "density_g_per_cm3": 7.95, "volume_Å3_per_atom": 14.97, "magnetic_order": "none", "formation_energy_with_spin_orbit_eV_per_atom": -0.597, "band_gap_with_spin_orbit_eV": 0.0, "states_at_fermi_level_with_spin_orbit_per_eV_per_atom": 0.31, "dimensions_of_bonding": 3, "is_polar": false, "nearest_neighbours_Å": {"Rh–Sb": 2.65, "Mg–Rh": 2.67}, "neighbours": {"Mg1": "8 Rh (4 at 2.67 and 4 at 2.71 Å), 4 Mg at 3.10 Å and 2 Sb at 3.11 Å", "Mg2": "8 Rh (2 at 2.67, 4 at 2.68 and 2 at 2.73 Å), 4 Mg (2 at 3.06 and 2 at 3.11 Å) and 2 Sb at 3.16 Å", "Mg3": "8 Rh (4 at 2.70 and 4 at 2.71 Å) and 6 Mg (2 at 3.06, 2 at 3.10 and 2 at 3.11 Å)", "Rh1": "2 Sb at 2.67 Å, 6 Mg (4 at 2.71 and 2 at 2.73 Å) and 6 Rh (1 at 3.04, 4 at 3.08 and 1 at 3.18 Å)", "Rh2": "1 Sb at 2.65 Å, 7 Mg at 2.67 to 2.71 Å and 6 Rh at 3.07 to 3.15 Å", "Sb": "8 Rh (4 at 2.65 and 4 at 2.67 Å) and 6 Mg (2 at 3.11 and 4 at 3.16 Å)"}, "lowest_mixture_of_other_formulas": [{"formula": "Mg3Rh4Sb", "space_group": "Im-3m", "share_of_atoms": 0.667, "formation_energy_eV_per_atom": -0.649, "structure_is_from": "our own calculations"}, {"formula": "MgRh", "space_group": "Pm-3m", "share_of_atoms": 0.333, "formation_energy_eV_per_atom": -0.467, "structure_is_from": "the Materials Project"}], "energy_above_that_mixture_meV_per_atom": -14}, "notes_on_the_results": {"notes": ["The relaxed crystal is itself among the listed phases, one from Alexandria.", "No lower state came from starting with parallel spins."]}, "run_times": {"relaxation_and_ground_state": ["The learned potential PET-MAD, first guess at the structure, which DFT may not use (12 atoms): 9 s on 4 vCPUs (Intel Xeon).", "r²SCAN single point, 5 runs (12 atoms): from 6 s (200 k-points, light settings) to 43 s (480 k-points) on 4 vCPUs (Intel Xeon), summing to 1.9 min.", "r²SCAN relaxation, 2 runs (12 atoms, 5 steps): 17 s (192 k-points) and 2.3 min (480 k-points) on 4 vCPUs (AMD EPYC).", "r²SCAN single point with band energies (12 atoms, 243 k-points, bands at 220 k-points): 56 s on 4 vCPUs (Intel Xeon Platinum 8375C).", "r²SCAN single point with density of states (12 atoms, 135 k-points, 1,080-point k-mesh for the density of states): 21 s on 4 vCPUs (AMD EPYC).", "r²SCAN+SOC single point with density of states (12 atoms, 135 k-points, 1,080-point k-mesh for the density of states): 31 s on 16 vCPUs (AMD EPYC).", "Together these used 32 vCPU-minutes."]}}